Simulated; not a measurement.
{"material": "amorphous Y₀.₆La₀.₄O₁.₅ on 4H-SiC", "family": "amorphous insulators on GaN and silicon carbide", "design": {"channel": "4H-SiC", "host": "Y", "guest": "La", "share": 0.4, "nitrogen": 0}, "what": "one periodic stack of partly crystallised Y₀.₆La₀.₄O₁.₅ and 4H-SiC(0001), with two interfaces", "formula": "La14Y22C120H24O66Si120", "method": "Quenched from the melt with the learned potential PET-MAD, and partly relaxed in r²SCAN with the channel's inner planes held. The barriers use this stack's line-up, HSE06 edges for the channel, and dielectric-dependent PBE0 edges for the vibrating glass. The channel is two mirrored halves, whose backs are capped with hydrogen and face each other across a gap.", "check_against_measurements": {"summary": "Barriers for holes were compared with 18 photoemission values from three groups, mostly of simple oxides on GaN. A change of insulator within one group's values was 0.63 eV off, against 1.03 eV for predicting no change, but among the metal oxides alone it was hardly better than predicting no change. Barriers for electrons failed the same check (1.6 eV off, no better than no change), and oxynitrides, the interface's own dipole and the other properties are unchecked.", "properties": {"barrier for holes": {"bar": "missed, with an error in a change of 0.63 eV, where 0.5 was allowed and predicting no change gives 1.03", "least_change_taken_as_resolved": "0.65 eV"}}, "failed": {"barrier for electrons": "an error in a change of 1.63 eV, against a bar of 0.50 and 1.60 for predicting no change"}}, "known_limit": "Against 12 measured cases on GaN and SiC, ten of this method's conduction edges were within about 0.8 eV, as often high as low. MgO's was about 3 eV too low, and that of an oxide of Al and Ti 1.5 eV too high. So a change in the barrier for electrons between insulators was no better than predicting none.", "caveats": ["By our own rule, a cell is partly crystallised if its cations' strongest Bragg peak is over half a perfect crystal's. Glassy ones have 0.15 to 0.4 of it, and some lie between.", "The hybrid's gaps of these glasses can miss those of real films by about 2 eV either way. Silica's is 9.9 eV against a measured 8.9 (Afanas'ev and Stesmans, 2000), and MgO's barriers on GaN are 2.3 eV for holes and 0.1 for electrons, against a measured 1.2 and 2.8 (Supardan and colleagues, 2019)."], "quench_ps": 13.8, "partly_crystallised": true, "strongest_bragg_peak_of_the_cations": 0.605, "barriers_ev": {"electrons": 0.611, "holes": 1.597}, "r2scan_gap_at_one_k_point_ev": 1.281, "largest_force_left_ev_angstrom": 0.104, "structure_from_learned_potential": {"lattice_angstrom": [[9.228, 5.328, 0.0], [-9.228, 5.328, 0.0], [0.0, 0.0, 46.187]], "sites_fractional": [["Si", 0.0035, 0.5025, 0.5948], ["Si", 0.1673, 0.8332, 0.5953], ["Si", 0.9993, 0.9991, 0.5958], ["Si", 0.1691, 0.3385, 0.5938], ["Si", 0.3376, 0.6734, 0.5936], ["Si", 0.3282, 0.1648, 0.5942], ["Si", 0.4981, 0.5004, 0.5889], ["Si", 0.6659, 0.8303, 0.5946], ["Si", 0.4999, 0.0018, 0.594], ["Si", 0.6647, 0.3345, 0.5957], ["Si", 0.8301, 0.6633, 0.594], ["Si", 0.8335, 0.1651, 0.5948], ["C", 0.1679, 0.6684, 0.5801], ["C", 0.332, 0.0002, 0.5803], ["C", 0.1641, 0.1673, 0.5804], ["C", 0.3331, 0.5039, 0.5789], ["C", 0.5036, 0.837, 0.5797], ["C", 0.4977, 0.3306, 0.58], ["C", 0.6676, 0.667, 0.5789], ["C", 0.833, 0.9981, 0.581], ["C", 0.6674, 0.1691, 0.5808], ["C", 0.8332, 0.4987, 0.5808], ["C", 0.9989, 0.8323, 0.581], ["C", 0.0, 0.3341, 0.5805], ["Si", 0.1666, 0.6671, 0.5393], ["Si", 0.3328, 0.9997, 0.5394], ["Si", 0.1656, 0.1663, 0.5394], ["Si", 0.3332, 0.5006, 0.5384], ["Si", 0.5008, 0.8343, 0.5391], ["Si", 0.4997, 0.3326, 0.5389], ["Si", 0.6669, 0.6669, 0.5384], ["Si", 0.8333, 0.9996, 0.5397], ["Si", 0.667, 0.1674, 0.5396], ["Si", 0.8335, 0.4995, 0.5396], ["Si", 0.9999, 0.8333, 0.5397], ["Si", 0.9997, 0.3334, 0.5394], ["C", 0.1667, 0.5, 0.5253], ["C", 0.3333, 0.8333, 0.5253], ["C", 0.1667, 1.0, 0.5253], ["C", 0.3333, 0.3333, 0.5253], ["C", 0.5, 0.6667, 0.5253], ["C", 0.5, 0.1667, 0.5253], ["C", 0.6667, 0.5, 0.5253], ["C", 0.8333, 0.8333, 0.5253], ["C", 0.6667, 1.0, 0.5253], ["C", 0.8333, 0.3333, 0.5253], ["C", 0.0, 0.6667, 0.5253], ["C", 0.0, 0.1667, 0.5253], ["Si", 0.1667, 0.5, 0.4843], ["Si", 0.3333, 0.8333, 0.4843], ["Si", 0.1667, 1.0, 0.4843], ["Si", 0.3333, 0.3333, 0.4843], ["Si", 0.5, 0.6667, 0.4843], ["Si", 0.5, 0.1667, 0.4843], ["Si", 0.6667, 0.5, 0.4843], ["Si", 0.8333, 0.8333, 0.4843], ["Si", 0.6667, 1.0, 0.4843], ["Si", 0.8333, 0.3333, 0.4843], ["Si", 0.0, 0.6667, 0.4843], ["Si", 0.0, 0.1667, 0.4843], ["C", 0.1667, 0.6667, 0.4707], ["C", 0.3333, 0.0, 0.4707], ["C", 0.1667, 0.1667, 0.4707], ["C", 0.3333, 0.5, 0.4707], ["C", 0.5, 0.8333, 0.4707], ["C", 0.5, 0.3333, 0.4707], ["C", 0.6667, 0.6667, 0.4707], ["C", 0.8333, 0.0, 0.4707], ["C", 0.6667, 0.1667, 0.4707], ["C", 0.8333, 0.5, 0.4707], ["C", 0.0, 0.8333, 0.4707], ["C", 0.0, 0.3333, 0.4707], ["Si", 0.1667, 0.6667, 0.4298], ["Si", 0.3333, 0.0, 0.4298], ["Si", 0.1667, 0.1667, 0.4298], ["Si", 0.3333, 0.5, 0.4298], ["Si", 0.5, 0.8333, 0.4298], ["Si", 0.5, 0.3333, 0.4298], ["Si", 0.6667, 0.6667, 0.4298], ["Si", 0.8333, 0.0, 0.4298], ["Si", 0.6667, 0.1667, 0.4298], ["Si", 0.8333, 0.5, 0.4298], ["Si", 0.0, 0.8333, 0.4298], ["Si", 0.0, 0.3333, 0.4298], ["C", 1.0, 0.5, 0.4163], ["C", 0.1667, 0.8333, 0.4163], ["C", 0.0, 0.0, 0.4163], ["C", 0.1667, 0.3333, 0.4163], ["C", 0.3333, 0.6667, 0.4163], ["C", 0.3333, 0.1667, 0.4163], ["C", 0.5, 0.5, 0.4163], ["C", 0.6667, 0.8333, 0.4163], ["C", 0.5, 1.0, 0.4163], ["C", 0.6667, 0.3333, 0.4163], ["C", 0.8333, 0.6667, 0.4163], ["C", 0.8333, 0.1667, 0.4163], ["Si", 1.0, 0.5, 0.3753], ["Si", 0.1667, 0.8333, 0.3753], ["Si", 0.0, 0.0, 0.3753], ["Si", 0.1667, 0.3333, 0.3753], ["Si", 0.3333, 0.6667, 0.3753], ["Si", 0.3333, 0.1667, 0.3753], ["Si", 0.5, 0.5, 0.3753], ["Si", 0.6667, 0.8333, 0.3753], ["Si", 0.5, 1.0, 0.3753], ["Si", 0.6667, 0.3333, 0.3753], ["Si", 0.8333, 0.6667, 0.3753], ["Si", 0.8333, 0.1667, 0.3753], ["C", 0.1667, 0.6667, 0.3616], ["C", 0.3333, 0.0, 0.3616], ["C", 0.1667, 0.1667, 0.3616], ["C", 0.3333, 0.5, 0.3616], ["C", 0.5, 0.8333, 0.3616], ["C", 0.5, 0.3333, 0.3616], ["C", 0.6667, 0.6667, 0.3616], ["C", 0.8333, 0.0, 0.3616], ["C", 0.6667, 0.1667, 0.3616], ["C", 0.8333, 0.5, 0.3616], ["C", 0.0, 0.8333, 0.3616], ["C", 0.0, 0.3333, 0.3616], ["H", 0.1667, 0.6667, 0.3385], ["H", 0.3333, 0.0, 0.3385], ["H", 0.1667, 0.1667, 0.3385], ["H", 0.3333, 0.5, 0.3385], ["H", 0.5, 0.8333, 0.3385], ["H", 0.5, 0.3333, 0.3385], ["H", 0.6667, 0.6667, 0.3385], ["H", 0.8333, 0.0, 0.3385], ["H", 0.6667, 0.1667, 0.3385], ["H", 0.8333, 0.5, 0.3385], ["H", 0.0, 0.8333, 0.3385], ["H", 0.0, 0.3333, 0.3385], ["Si", 0.0081, 0.5068, 0.9959], ["Si", 0.1695, 0.8365, 0.0015], ["Si", 0.9977, 0.9985, 0.9997], ["Si", 0.1671, 0.337, 0.9992], ["Si", 0.3427, 0.6713, 0.9994], ["Si", 0.3328, 0.1681, 0.9976], ["Si", 0.5007, 0.5011, 0.9996], ["Si", 0.6696, 0.8409, 0.0071], ["Si", 0.5023, 0.0048, 0.0006], ["Si", 0.6686, 0.3357, 0.9974], ["Si", 0.8357, 0.6715, 0.9988], ["Si", 0.8401, 0.1738, 0.0004], ["C", 0.1725, 0.6691, 0.0128], ["C", 0.3357, 0.005, 0.0138], ["C", 0.1667, 0.168, 0.0125], ["C", 0.3358, 0.5021, 0.0135], ["C", 0.5011, 0.8382, 0.0149], ["C", 0.5012, 0.3344, 0.0124], ["C", 0.6683, 0.6695, 0.0137], ["C", 0.8374, 0.006, 0.0152], ["C", 0.6698, 0.1711, 0.0134], ["C", 0.8373, 0.5037, 0.0111], ["C", 0.0001, 0.834, 0.0142], ["C", 0.0043, 0.3414, 0.0133], ["Si", 0.1671, 0.6659, 0.0539], ["Si", 0.3338, 0.0017, 0.0544], ["Si", 0.1671, 0.167, 0.0537], ["Si", 0.3332, 0.4998, 0.0542], ["Si", 0.4995, 0.834, 0.0555], ["Si", 0.4998, 0.3329, 0.0537], ["Si", 0.667, 0.6665, 0.055], ["Si", 0.8345, 0.0014, 0.0556], ["Si", 0.6672, 0.1682, 0.0541], ["Si", 0.8346, 0.5004, 0.0531], ["Si", 0.9999, 0.8332, 0.0546], ["Si", 0.0009, 0.3357, 0.054], ["C", 0.1667, 0.5, 0.068], ["C", 0.3333, 0.8333, 0.068], ["C", 0.1667, 1.0, 0.068], ["C", 0.3333, 0.3333, 0.068], ["C", 0.5, 0.6667, 0.068], ["C", 0.5, 0.1667, 0.068], ["C", 0.6667, 0.5, 0.068], ["C", 0.8333, 0.8333, 0.068], ["C", 0.6667, 1.0, 0.068], ["C", 0.8333, 0.3333, 0.068], ["C", 0.0, 0.6667, 0.068], ["C", 0.0, 0.1667, 0.068], ["Si", 0.1667, 0.5, 0.109], ["Si", 0.3333, 0.8333, 0.109], ["Si", 0.1667, 1.0, 0.109], ["Si", 0.3333, 0.3333, 0.109], ["Si", 0.5, 0.6667, 0.109], ["Si", 0.5, 0.1667, 0.109], ["Si", 0.6667, 0.5, 0.109], ["Si", 0.8333, 0.8333, 0.109], ["Si", 0.6667, 1.0, 0.109], ["Si", 0.8333, 0.3333, 0.109], ["Si", 0.0, 0.6667, 0.109], ["Si", 0.0, 0.1667, 0.109], ["C", 0.1667, 0.6667, 0.1227], ["C", 0.3333, 0.0, 0.1227], ["C", 0.1667, 0.1667, 0.1227], ["C", 0.3333, 0.5, 0.1227], ["C", 0.5, 0.8333, 0.1227], ["C", 0.5, 0.3333, 0.1227], ["C", 0.6667, 0.6667, 0.1227], ["C", 0.8333, 0.0, 0.1227], ["C", 0.6667, 0.1667, 0.1227], ["C", 0.8333, 0.5, 0.1227], ["C", 0.0, 0.8333, 0.1227], ["C", 0.0, 0.3333, 0.1227], ["Si", 0.1667, 0.6667, 0.1636], ["Si", 0.3333, 0.0, 0.1636], ["Si", 0.1667, 0.1667, 0.1636], ["Si", 0.3333, 0.5, 0.1636], ["Si", 0.5, 0.8333, 0.1636], ["Si", 0.5, 0.3333, 0.1636], ["Si", 0.6667, 0.6667, 0.1636], ["Si", 0.8333, 0.0, 0.1636], ["Si", 0.6667, 0.1667, 0.1636], ["Si", 0.8333, 0.5, 0.1636], ["Si", 0.0, 0.8333, 0.1636], ["Si", 0.0, 0.3333, 0.1636], ["C", 1.0, 0.5, 0.1771], ["C", 0.1667, 0.8333, 0.1771], ["C", 0.0, 0.0, 0.1771], ["C", 0.1667, 0.3333, 0.1771], ["C", 0.3333, 0.6667, 0.1771], ["C", 0.3333, 0.1667, 0.1771], ["C", 0.5, 0.5, 0.1771], ["C", 0.6667, 0.8333, 0.1771], ["C", 0.5, 1.0, 0.1771], ["C", 0.6667, 0.3333, 0.1771], ["C", 0.8333, 0.6667, 0.1771], ["C", 0.8333, 0.1667, 0.1771], ["Si", 1.0, 0.5, 0.2181], ["Si", 0.1667, 0.8333, 0.2181], ["Si", 0.0, 0.0, 0.2181], ["Si", 0.1667, 0.3333, 0.2181], ["Si", 0.3333, 0.6667, 0.2181], ["Si", 0.3333, 0.1667, 0.2181], ["Si", 0.5, 0.5, 0.2181], ["Si", 0.6667, 0.8333, 0.2181], ["Si", 0.5, 1.0, 0.2181], ["Si", 0.6667, 0.3333, 0.2181], ["Si", 0.8333, 0.6667, 0.2181], ["Si", 0.8333, 0.1667, 0.2181], ["C", 0.1667, 0.6667, 0.2317], ["C", 0.3333, 0.0, 0.2317], ["C", 0.1667, 0.1667, 0.2317], ["C", 0.3333, 0.5, 0.2317], ["C", 0.5, 0.8333, 0.2317], ["C", 0.5, 0.3333, 0.2317], ["C", 0.6667, 0.6667, 0.2317], ["C", 0.8333, 0.0, 0.2317], ["C", 0.6667, 0.1667, 0.2317], ["C", 0.8333, 0.5, 0.2317], ["C", 0.0, 0.8333, 0.2317], ["C", 0.0, 0.3333, 0.2317], ["H", 0.1667, 0.6667, 0.2549], ["H", 0.3333, 0.0, 0.2549], ["H", 0.1667, 0.1667, 0.2549], ["H", 0.3333, 0.5, 0.2549], ["H", 0.5, 0.8333, 0.2549], ["H", 0.5, 0.3333, 0.2549], ["H", 0.6667, 0.6667, 0.2549], ["H", 0.8333, 0.0, 0.2549], ["H", 0.6667, 0.1667, 0.2549], ["H", 0.8333, 0.5, 0.2549], ["H", 0.0, 0.8333, 0.2549], ["H", 0.0, 0.3333, 0.2549], ["O", 0.6796, 0.9354, 0.9226], ["Y", 0.5524, 0.8787, 0.6609], ["O", 0.9162, 0.2087, 0.8043], ["O", 0.2497, 0.8497, 0.7697], ["O", 0.3211, 0.1661, 0.6294], ["O", 0.5839, 0.0556, 0.783], ["La", 0.0926, 0.1426, 0.7878], ["Y", 0.2033, 0.6027, 0.6646], ["O", 0.9073, 0.426, 0.8391], ["O", 0.9748, 0.9852, 0.9654], ["O", 0.6701, 0.914, 0.7093], ["O", 0.237, 0.4324, 0.7824], ["O", 0.1876, 0.3573, 0.6287], ["O", 0.336, 0.2048, 0.7754], ["O", 0.3865, 0.0676, 0.7194], ["Y", 0.6577, 0.7475, 0.9452], ["O", 0.5296, 0.4596, 0.7383], ["Y", 0.6874, 0.1459, 0.9369], ["O", 0.013, 0.1216, 0.8921], ["La", 0.8364, 0.3212, 0.6613], ["O", 0.166, 0.3433, 0.964], ["La", 0.689, 0.9272, 0.8022], ["O", 0.334, 0.9842, 0.8518], ["O", 0.007, 0.9988, 0.6314], ["O", 0.2164, 0.5151, 0.8781], ["O", 0.2538, 0.6689, 0.8251], ["O", 0.851, 0.174, 0.9661], ["La", 0.7807, 0.3319, 0.7929], ["O", 0.7799, 0.217, 0.8925], ["O", 0.5153, 0.5152, 0.9647], ["O", 0.0118, 0.5064, 0.6303], ["Y", 0.7806, 0.0056, 0.8815], ["La", 0.912, 0.944, 0.7217], ["O", 0.5246, 0.5629, 0.8385], ["O", 0.6213, 0.1296, 0.6805], ["Y", 0.3504, 0.4111, 0.8687], ["O", 0.842, 0.8571, 0.8583], ["La", 0.5676, 0.5343, 0.6542], ["O", 0.834, 0.1617, 0.63], ["O", 0.3456, 0.848, 0.6814], ["O", 0.7725, 0.5529, 0.781], ["La", 0.099, 0.0, 0.8619], ["Y", 0.2432, 0.5291, 0.9323], ["O", 0.1314, 0.9497, 0.9134], ["Y", 0.298, 0.6747, 0.7785], ["Y", 0.3473, 0.7843, 0.8632], ["O", 0.1117, 0.9465, 0.8104], ["La", 0.5156, 0.6696, 0.7238], ["O", 0.8272, 0.6832, 0.9633], ["O", 0.4445, 0.6349, 0.6772], ["O", 0.0287, 0.5265, 0.9601], ["O", 0.805, 0.3227, 0.7366], ["Y", 0.0063, 0.7166, 0.933], ["O", 0.3273, 0.1647, 0.9619], ["La", 0.6075, 0.0811, 0.729], ["O", 0.2669, 0.6387, 0.73], ["Y", 0.7052, 0.6208, 0.8696], ["O", 0.2269, 0.7327, 0.9112], ["Y", 0.987, 0.7914, 0.6588], ["Y", 0.204, 0.8251, 0.7193], ["O", 0.5899, 0.6211, 0.9079], ["O", 0.0392, 0.5341, 0.7806], ["O", 0.5253, 0.7243, 0.7756], ["O", 0.6573, 0.8078, 0.6296], ["O", 0.9848, 0.7787, 0.7412], ["O", 0.1959, 0.2609, 0.8372], ["O", 0.8633, 0.9507, 0.7696], ["La", 0.7923, 0.5471, 0.7277], ["O", 0.3829, 0.2972, 0.6802], ["O", 0.6565, 0.3414, 0.6312], ["O", 0.3038, 0.3535, 0.9156], ["O", 0.3768, 0.6814, 0.9646], ["O", 0.7518, 0.6821, 0.6927], ["Y", 0.3266, 0.9572, 0.9328], ["O", 0.1116, 0.9849, 0.6885], ["Y", 0.3661, 0.0456, 0.7993], ["Y", 0.403, 0.0788, 0.6647], ["O", 0.069, 0.3689, 0.6852], ["O", 0.5546, 0.2707, 0.8163], ["O", 0.5823, 0.9394, 0.8535], ["O", 0.1651, 0.8307, 0.6306], ["O", 0.35, 0.6847, 0.6283], ["Y", 0.3385, 0.2392, 0.7266], ["O", 0.5433, 0.3774, 0.8803], ["O", 0.4971, 0.0028, 0.6291], ["O", 0.1679, 0.8392, 0.9668], ["O", 0.1071, 0.1895, 0.7348], ["Y", 0.108, 0.4214, 0.8212], ["O", 0.6622, 0.3268, 0.9622], ["O", 0.0298, 0.6454, 0.69], ["O", 0.4994, 0.1479, 0.9135], ["La", 0.9646, 0.4503, 0.8841], ["Y", 0.1168, 0.1425, 0.9335], ["Y", 0.0128, 0.7357, 0.7858], ["O", 0.8106, 0.6532, 0.6293], ["La", 0.5681, 0.1858, 0.8635], ["O", 0.8792, 0.6031, 0.895], ["Y", 0.5073, 0.3612, 0.9291], ["La", 0.0686, 0.3973, 0.735], ["O", 0.4997, 0.9972, 0.9656], ["Y", 0.1603, 0.196, 0.6587], ["La", 0.5015, 0.4554, 0.7926]]}, "structure_after_r2scan": {"lattice_angstrom": [[9.228, 5.328, 0.0], [-9.228, 5.328, 0.0], [0.0, 0.0, 46.187]], "sites_fractional": [["Si", 0.0022, 0.501, 0.5952], ["Si", 0.1666, 0.834, 0.5948], ["Si", 0.9975, 0.9964, 0.5949], ["Si", 0.1684, 0.3336, 0.594], ["Si", 0.3354, 0.6706, 0.5935], ["Si", 0.3288, 0.1625, 0.5944], ["Si", 0.4992, 0.5013, 0.5836], ["Si", 0.6659, 0.833, 0.5937], ["Si", 0.4974, 0.9961, 0.5943], ["Si", 0.67, 0.3314, 0.595], ["Si", 0.8283, 0.6609, 0.5938], ["Si", 0.8347, 0.1635, 0.5938], ["C", 0.1668, 0.6672, 0.5805], ["C", 0.3326, 0.9998, 0.5802], ["C", 0.1654, 0.1658, 0.5803], ["C", 0.3318, 0.5007, 0.5791], ["C", 0.5007, 0.8335, 0.5793], ["C", 0.5001, 0.332, 0.581], ["C", 0.6671, 0.6672, 0.5787], ["C", 0.8332, 0.9977, 0.5799], ["C", 0.6661, 0.1647, 0.5808], ["C", 0.8337, 0.4974, 0.5804], ["C", 0.9972, 0.8296, 0.5807], ["C", 0.0017, 0.3342, 0.5807], ["Si", 0.1664, 0.6672, 0.5396], ["Si", 0.3324, 0.9992, 0.5394], ["Si", 0.1654, 0.1656, 0.5395], ["Si", 0.332, 0.5002, 0.5378], ["Si", 0.5002, 0.8342, 0.539], ["Si", 0.5001, 0.3322, 0.5383], ["Si", 0.6678, 0.6679, 0.5377], ["Si", 0.8332, 0.9998, 0.5393], ["Si", 0.6669, 0.1662, 0.5397], ["Si", 0.8344, 0.4993, 0.5395], ["Si", 0.9997, 0.8325, 0.5397], ["Si", 0.0001, 0.3333, 0.5396], ["C", 0.1667, 0.5, 0.5253], ["C", 0.3333, 0.8333, 0.5253], ["C", 0.1667, 1.0, 0.5253], ["C", 0.3333, 0.3333, 0.5253], ["C", 0.5, 0.6667, 0.5253], ["C", 0.5, 0.1667, 0.5253], ["C", 0.6667, 0.5, 0.5253], ["C", 0.8333, 0.8333, 0.5253], ["C", 0.6667, 1.0, 0.5253], ["C", 0.8333, 0.3333, 0.5253], ["C", 0.0, 0.6667, 0.5253], ["C", 0.0, 0.1667, 0.5253], ["Si", 0.1667, 0.5, 0.4843], ["Si", 0.3333, 0.8333, 0.4843], ["Si", 0.1667, 1.0, 0.4843], ["Si", 0.3333, 0.3333, 0.4843], ["Si", 0.5, 0.6667, 0.4843], ["Si", 0.5, 0.1667, 0.4843], ["Si", 0.6667, 0.5, 0.4843], ["Si", 0.8333, 0.8333, 0.4843], ["Si", 0.6667, 1.0, 0.4843], ["Si", 0.8333, 0.3333, 0.4843], ["Si", 0.0, 0.6667, 0.4843], ["Si", 0.0, 0.1667, 0.4843], ["C", 0.1667, 0.6667, 0.4707], ["C", 0.3333, 0.0, 0.4707], ["C", 0.1667, 0.1667, 0.4707], ["C", 0.3333, 0.5, 0.4707], ["C", 0.5, 0.8333, 0.4707], ["C", 0.5, 0.3333, 0.4707], ["C", 0.6667, 0.6667, 0.4707], ["C", 0.8333, 0.0, 0.4707], ["C", 0.6667, 0.1667, 0.4707], ["C", 0.8333, 0.5, 0.4707], ["C", 0.0, 0.8333, 0.4707], ["C", 0.0, 0.3333, 0.4707], ["Si", 0.1667, 0.6667, 0.4298], ["Si", 0.3333, 0.0, 0.4298], ["Si", 0.1667, 0.1667, 0.4298], ["Si", 0.3333, 0.5, 0.4298], ["Si", 0.5, 0.8333, 0.4298], ["Si", 0.5, 0.3333, 0.4298], ["Si", 0.6667, 0.6667, 0.4298], ["Si", 0.8333, 0.0, 0.4298], ["Si", 0.6667, 0.1667, 0.4298], ["Si", 0.8333, 0.5, 0.4298], ["Si", 0.0, 0.8333, 0.4298], ["Si", 0.0, 0.3333, 0.4298], ["C", 1.0, 0.5, 0.4163], ["C", 0.1667, 0.8333, 0.4163], ["C", 0.0, 0.0, 0.4163], ["C", 0.1667, 0.3333, 0.4163], ["C", 0.3333, 0.6667, 0.4163], ["C", 0.3333, 0.1667, 0.4163], ["C", 0.5, 0.5, 0.4163], ["C", 0.6667, 0.8333, 0.4163], ["C", 0.5, 1.0, 0.4163], ["C", 0.6667, 0.3333, 0.4163], ["C", 0.8333, 0.6667, 0.4163], ["C", 0.8333, 0.1667, 0.4163], ["Si", 1.0, 0.5, 0.3753], ["Si", 0.1667, 0.8333, 0.3753], ["Si", 0.0, 0.0, 0.3753], ["Si", 0.1667, 0.3333, 0.3753], ["Si", 0.3333, 0.6667, 0.3753], ["Si", 0.3333, 0.1667, 0.3753], ["Si", 0.5, 0.5, 0.3753], ["Si", 0.6667, 0.8333, 0.3753], ["Si", 0.5, 1.0, 0.3753], ["Si", 0.6667, 0.3333, 0.3753], ["Si", 0.8333, 0.6667, 0.3753], ["Si", 0.8333, 0.1667, 0.3753], ["C", 0.1667, 0.6667, 0.3616], ["C", 0.3333, 0.0, 0.3616], ["C", 0.1667, 0.1667, 0.3616], ["C", 0.3333, 0.5, 0.3616], ["C", 0.5, 0.8333, 0.3616], ["C", 0.5, 0.3333, 0.3616], ["C", 0.6667, 0.6667, 0.3616], ["C", 0.8333, 0.0, 0.3616], ["C", 0.6667, 0.1667, 0.3616], ["C", 0.8333, 0.5, 0.3616], ["C", 0.0, 0.8333, 0.3616], ["C", 0.0, 0.3333, 0.3616], ["H", 0.1667, 0.6667, 0.3385], ["H", 0.3333, 0.0, 0.3385], ["H", 0.1667, 0.1667, 0.3385], ["H", 0.3333, 0.5, 0.3385], ["H", 0.5, 0.8333, 0.3385], ["H", 0.5, 0.3333, 0.3385], ["H", 0.6667, 0.6667, 0.3385], ["H", 0.8333, 0.0, 0.3385], ["H", 0.6667, 0.1667, 0.3385], ["H", 0.8333, 0.5, 0.3385], ["H", 0.0, 0.8333, 0.3385], ["H", 0.0, 0.3333, 0.3385], ["Si", 0.0047, 0.501, 0.9967], ["Si", 0.1673, 0.8314, 0.0008], ["Si", 0.9954, 0.9937, 0.9997], ["Si", 0.1614, 0.3277, 0.9995], ["Si", 0.3377, 0.6658, 0.9995], ["Si", 0.3297, 0.1641, 0.9978], ["Si", 0.4943, 0.4947, 0.9992], ["Si", 0.6675, 0.8369, 0.0102], ["Si", 0.4999, 0.0013, 0.0004], ["Si", 0.6656, 0.3313, 0.997], ["Si", 0.8337, 0.6671, 0.9985], ["Si", 0.8354, 0.1694, 0.0], ["C", 0.1698, 0.6652, 0.013], ["C", 0.333, 0.0005, 0.0134], ["C", 0.1636, 0.1624, 0.013], ["C", 0.3311, 0.4967, 0.0133], ["C", 0.4989, 0.8337, 0.0146], ["C", 0.4991, 0.3313, 0.0122], ["C", 0.6649, 0.6656, 0.0128], ["C", 0.8348, 0.0022, 0.0149], ["C", 0.6668, 0.1674, 0.0132], ["C", 0.8341, 0.4996, 0.011], ["C", 0.9985, 0.8299, 0.0137], ["C", 0.0003, 0.3353, 0.0134], ["Si", 0.1666, 0.6651, 0.0539], ["Si", 0.3333, 0.0011, 0.0541], ["Si", 0.1666, 0.1657, 0.0539], ["Si", 0.3318, 0.4984, 0.0541], ["Si", 0.4987, 0.8334, 0.0558], ["Si", 0.4991, 0.3321, 0.0535], ["Si", 0.6664, 0.6656, 0.0553], ["Si", 0.8346, 0.0016, 0.0558], ["Si", 0.6667, 0.168, 0.054], ["Si", 0.8343, 0.4997, 0.0531], ["Si", 0.0002, 0.8325, 0.0543], ["Si", 0.0001, 0.3348, 0.054], ["C", 0.1667, 0.5, 0.068], ["C", 0.3333, 0.8333, 0.068], ["C", 0.1667, 1.0, 0.068], ["C", 0.3333, 0.3333, 0.068], ["C", 0.5, 0.6667, 0.068], ["C", 0.5, 0.1667, 0.068], ["C", 0.6667, 0.5, 0.068], ["C", 0.8333, 0.8333, 0.068], ["C", 0.6667, 1.0, 0.068], ["C", 0.8333, 0.3333, 0.068], ["C", 0.0, 0.6667, 0.068], ["C", 0.0, 0.1667, 0.068], ["Si", 0.1667, 0.5, 0.109], ["Si", 0.3333, 0.8333, 0.109], ["Si", 0.1667, 1.0, 0.109], ["Si", 0.3333, 0.3333, 0.109], ["Si", 0.5, 0.6667, 0.109], ["Si", 0.5, 0.1667, 0.109], ["Si", 0.6667, 0.5, 0.109], ["Si", 0.8333, 0.8333, 0.109], ["Si", 0.6667, 1.0, 0.109], ["Si", 0.8333, 0.3333, 0.109], ["Si", 0.0, 0.6667, 0.109], ["Si", 0.0, 0.1667, 0.109], ["C", 0.1667, 0.6667, 0.1227], ["C", 0.3333, 0.0, 0.1227], ["C", 0.1667, 0.1667, 0.1227], ["C", 0.3333, 0.5, 0.1227], ["C", 0.5, 0.8333, 0.1227], ["C", 0.5, 0.3333, 0.1227], ["C", 0.6667, 0.6667, 0.1227], ["C", 0.8333, 0.0, 0.1227], ["C", 0.6667, 0.1667, 0.1227], ["C", 0.8333, 0.5, 0.1227], ["C", 0.0, 0.8333, 0.1227], ["C", 0.0, 0.3333, 0.1227], ["Si", 0.1667, 0.6667, 0.1636], ["Si", 0.3333, 0.0, 0.1636], ["Si", 0.1667, 0.1667, 0.1636], ["Si", 0.3333, 0.5, 0.1636], ["Si", 0.5, 0.8333, 0.1636], ["Si", 0.5, 0.3333, 0.1636], ["Si", 0.6667, 0.6667, 0.1636], ["Si", 0.8333, 0.0, 0.1636], ["Si", 0.6667, 0.1667, 0.1636], ["Si", 0.8333, 0.5, 0.1636], ["Si", 0.0, 0.8333, 0.1636], ["Si", 0.0, 0.3333, 0.1636], ["C", 1.0, 0.5, 0.1771], ["C", 0.1667, 0.8333, 0.1771], ["C", 0.0, 0.0, 0.1771], ["C", 0.1667, 0.3333, 0.1771], ["C", 0.3333, 0.6667, 0.1771], ["C", 0.3333, 0.1667, 0.1771], ["C", 0.5, 0.5, 0.1771], ["C", 0.6667, 0.8333, 0.1771], ["C", 0.5, 1.0, 0.1771], ["C", 0.6667, 0.3333, 0.1771], ["C", 0.8333, 0.6667, 0.1771], ["C", 0.8333, 0.1667, 0.1771], ["Si", 1.0, 0.5, 0.2181], ["Si", 0.1667, 0.8333, 0.2181], ["Si", 0.0, 0.0, 0.2181], ["Si", 0.1667, 0.3333, 0.2181], ["Si", 0.3333, 0.6667, 0.2181], ["Si", 0.3333, 0.1667, 0.2181], ["Si", 0.5, 0.5, 0.2181], ["Si", 0.6667, 0.8333, 0.2181], ["Si", 0.5, 1.0, 0.2181], ["Si", 0.6667, 0.3333, 0.2181], ["Si", 0.8333, 0.6667, 0.2181], ["Si", 0.8333, 0.1667, 0.2181], ["C", 0.1667, 0.6667, 0.2317], ["C", 0.3333, 0.0, 0.2317], ["C", 0.1667, 0.1667, 0.2317], ["C", 0.3333, 0.5, 0.2317], ["C", 0.5, 0.8333, 0.2317], ["C", 0.5, 0.3333, 0.2317], ["C", 0.6667, 0.6667, 0.2317], ["C", 0.8333, 0.0, 0.2317], ["C", 0.6667, 0.1667, 0.2317], ["C", 0.8333, 0.5, 0.2317], ["C", 0.0, 0.8333, 0.2317], ["C", 0.0, 0.3333, 0.2317], ["H", 0.1667, 0.6667, 0.2549], ["H", 0.3333, 0.0, 0.2549], ["H", 0.1667, 0.1667, 0.2549], ["H", 0.3333, 0.5, 0.2549], ["H", 0.5, 0.8333, 0.2549], ["H", 0.5, 0.3333, 0.2549], ["H", 0.6667, 0.6667, 0.2549], ["H", 0.8333, 0.0, 0.2549], ["H", 0.6667, 0.1667, 0.2549], ["H", 0.8333, 0.5, 0.2549], ["H", 0.0, 0.8333, 0.2549], ["H", 0.0, 0.3333, 0.2549], ["O", 0.6581, 0.918, 0.9217], ["Y", 0.5252, 0.827, 0.6599], ["O", 0.9143, 0.1728, 0.8106], ["O", 0.2255, 0.7825, 0.7658], ["O", 0.3323, 0.1691, 0.6298], ["O", 0.5567, 0.9755, 0.7831], ["La", 0.071, 0.0802, 0.7925], ["Y", 0.1955, 0.5345, 0.6642], ["O", 0.9096, 0.4343, 0.8337], ["O", 0.9677, 0.9763, 0.9654], ["O", 0.6451, 0.8389, 0.7083], ["O", 0.2267, 0.3713, 0.7848], ["O", 0.1911, 0.3515, 0.6293], ["O", 0.3045, 0.1239, 0.777], ["O", 0.3537, 0.9948, 0.7176], ["Y", 0.6468, 0.7341, 0.9448], ["O", 0.499, 0.3763, 0.7409], ["Y", 0.6807, 0.1337, 0.9358], ["O", 0.9927, 0.0655, 0.8931], ["La", 0.8093, 0.2761, 0.6639], ["O", 0.1558, 0.3222, 0.9644], ["La", 0.6553, 0.8346, 0.8047], ["O", 0.3081, 0.9224, 0.8552], ["O", 0.0037, 0.999, 0.6297], ["O", 0.1832, 0.4621, 0.8652], ["O", 0.2545, 0.6589, 0.8183], ["O", 0.8419, 0.1652, 0.9657], ["La", 0.7504, 0.2487, 0.7938], ["O", 0.765, 0.1934, 0.8893], ["O", 0.5019, 0.5055, 0.9639], ["O", 0.0051, 0.5075, 0.6312], ["Y", 0.7667, 0.9784, 0.8799], ["La", 0.8898, 0.876, 0.7249], ["O", 0.5029, 0.5226, 0.8375], ["O", 0.5925, 0.0705, 0.681], ["Y", 0.3257, 0.3584, 0.8665], ["O", 0.8078, 0.8213, 0.8531], ["La", 0.5278, 0.4375, 0.6537], ["O", 0.8421, 0.1628, 0.6288], ["O", 0.3005, 0.7755, 0.6791], ["O", 0.7465, 0.4701, 0.7814], ["La", 0.0745, 0.9303, 0.863], ["Y", 0.2334, 0.5035, 0.9351], ["O", 0.1317, 0.9154, 0.9145], ["Y", 0.2909, 0.6182, 0.7734], ["Y", 0.3332, 0.7318, 0.8605], ["O", 0.0872, 0.8664, 0.8113], ["La", 0.4966, 0.5864, 0.7202], ["O", 0.8208, 0.6737, 0.963], ["O", 0.4225, 0.569, 0.673], ["O", 0.024, 0.515, 0.9609], ["O", 0.7776, 0.24, 0.7378], ["Y", 0.9936, 0.6891, 0.9335], ["O", 0.3231, 0.1632, 0.9623], ["La", 0.573, 0.0003, 0.729], ["O", 0.2495, 0.5586, 0.7265], ["Y", 0.6861, 0.5908, 0.8688], ["O", 0.2129, 0.6786, 0.909], ["Y", 0.9788, 0.6979, 0.6577], ["Y", 0.1644, 0.7555, 0.7185], ["O", 0.5952, 0.6132, 0.9082], ["O", 0.0295, 0.4694, 0.7759], ["O", 0.5105, 0.6494, 0.7721], ["O", 0.6607, 0.8163, 0.6281], ["O", 0.9462, 0.6987, 0.7429], ["O", 0.2066, 0.1681, 0.8409], ["O", 0.8441, 0.896, 0.773], ["La", 0.7627, 0.462, 0.7302], ["O", 0.3375, 0.2279, 0.6831], ["O", 0.6646, 0.3309, 0.6305], ["O", 0.2894, 0.3373, 0.9143], ["O", 0.3685, 0.6762, 0.9643], ["O", 0.681, 0.5461, 0.6917], ["Y", 0.3245, 0.9076, 0.9312], ["O", 0.0696, 0.8754, 0.6907], ["Y", 0.3341, 0.9614, 0.8005], ["Y", 0.3517, 0.0066, 0.6643], ["O", 0.0438, 0.2955, 0.6832], ["O", 0.5309, 0.1965, 0.8165], ["O", 0.563, 0.8941, 0.853], ["O", 0.1665, 0.8392, 0.6303], ["O", 0.3401, 0.6674, 0.6282], ["Y", 0.3079, 0.1627, 0.7292], ["O", 0.5316, 0.352, 0.8815], ["O", 0.4856, 0.9808, 0.6293], ["O", 0.165, 0.8254, 0.9659], ["O", 0.0775, 0.1163, 0.7363], ["Y", 0.0932, 0.3984, 0.8184], ["O", 0.6581, 0.3204, 0.9615], ["O", 0.9879, 0.5455, 0.6915], ["O", 0.4799, 0.1183, 0.9149], ["La", 0.9502, 0.4326, 0.8796], ["Y", 0.1152, 0.113, 0.9328], ["Y", 0.9899, 0.6542, 0.7877], ["O", 0.8017, 0.6423, 0.6286], ["La", 0.5306, 0.1374, 0.8647], ["O", 0.8852, 0.6042, 0.8915], ["Y", 0.4933, 0.339, 0.9301], ["La", 0.0436, 0.3269, 0.7343], ["O", 0.4977, 0.9885, 0.9655], ["Y", 0.132, 0.1707, 0.6585], ["La", 0.4753, 0.3823, 0.7928]]}, "definitions": "The barrier for holes is the channel's valence edge less the insulator's, and that for electrons is the insulator's conduction edge less the channel's. By our own rule, the glass's valence edge passes over one filled level for every 20 anions, which in oxides usually puts it 0.2 to 0.7 eV under the highest, and with nitrogen can put it further. Its conduction edge passes over up to as many empty levels that are spread over fewer than ten atoms.", "run_times": ["r²SCAN and HSE06 on the channel's crystal (8 atoms): 8 s on 16 vCPUs (Intel Xeon).", "melt, quench and vibrations of the glass with PET-MAD, 6 runs (95 atoms): 1,734 to 2,114 s each on 4 vCPUs (AMD EPYC).", "r²SCAN relaxation of the glass in the DFT code, 6 runs (95 atoms): 116 to 530 s each on 16 vCPUs (AMD EPYC, Intel Xeon).", "levels of the glass in the DFT code, once with HSE06 and twice with dielectric-dependent PBE0, 6 runs (95 atoms): 254 to 1,457 s each on 16 vCPUs (AMD EPYC, Intel Xeon).", "melt and quench of the insulator on the channel with PET-MAD, 10 runs (270 atoms): 1,200 to 3,669 s each on 16 vCPUs (AMD EPYC).", "r²SCAN relaxation of the stack in the DFT code, 10 runs (366 atoms): 205 to 463 s each on 16 vCPUs (AMD EPYC, Intel Xeon)."]}